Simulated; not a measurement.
{"title": "On fluorinated monoclinic HfO₂(-111), with 18.3 F per nm², one Hf atom takes 1 N₂H₄", "sort": "ligand addition", "process": "A model of a step in thermal atomic layer etching. Materials and reagents are varied systematically, so this pair needn't be a known or workable etch.", "surface": "fluorinated monoclinic HfO₂(-111), with 18.3 F per nm². The reacting atom is one of the top Hf atoms, chosen for its bonds to F. As prepared it has 5 F and 3 O as neighbours, of which 1 F is terminal. But the starting surface here is a rebuilt form that a search found, 1.19 eV below the prepared one in r²SCAN+rVV10, in which the Hf atom has already come out onto the surface, 6.3 Å from its site, and has 6 F as neighbours. An O and an F have also traded sites 8 Å from that atom, which gives 0.2 eV of that gain.", "notation": "Each energy is that of its equation's right side less the left, so it's negative where energy is released. What isn't in square brackets is a gas.", "series": [{"series": "On fluorides and fluorinated surfaces, a metal atom takes 1 N₂H₄", "what_changes": "the surface", "here": "fluorinated monoclinic HfO₂(-111), with 18.3 F per nm²"}, {"series": "On fluorinated monoclinic HfO₂(-111), with 18.3 F per nm², one Hf atom takes 1 of a neutral base", "what_changes": "the ligand", "here": "N₂H₄"}, {"series": "On fluorinated monoclinic HfO₂(-111), with 18.3 F per nm², one Hf atom takes one N₂H₄ after another", "what_changes": "their number", "here": 1}], "method": {"slab": "The slab was cut from the bulk crystal, with 3 trilayers, of which the lowest is held. Some of the top layer's O were each exchanged for two F, at places that were sought with the learned potential PET-MAD and ranked in r²SCAN+rVV10. That layer is an oxyfluoride, with about a quarter of the F below the surface. Its back has the same ending, which is held too. For this record DFT relaxed all but the 48 held atoms of the slab's 132 (Hf₃₆O₄₈F₄₈), in a periodic cell of 11.87 by 12.09 Å at 114° (1.31 nm²) that is 30 Å high.", "dft": "Plane-wave PAW DFT in our DFT code, with a cutoff of 570 eV (around which the plane waves fade out), the Γ point alone, Gaussian smearing of 0.02 eV and a dipole correction. Each gas is one molecule in a box, at the same cutoff. Structures were converged on r²SCAN+rVV10's own forces, to 0.03 eV/Å unless a doubt says otherwise, by our optimiser, in which a learned potential only chooses the next point. Each energy is then a single point with a search for lower electronic states, magnetic ones included. The values in HSE06-D3(BJ), rev-vdW-DF2, RPBE and ωB97M-V are such single points on r²SCAN+rVV10's structures, and not those methods' own minima or saddles. RPBE has no dispersion term, so can put a state that dispersion binds, as it does a large adsorbed molecule, far too high.", "search": "Each changed surface was searched with the potential PET-MAD-S 1.6, learned from r²SCAN without spin, with D3(BJ) added, in 576 to 816 relaxations from random starts, short hot dynamics, ligands placed anew and hops of anions. Only forms in which every ligand is whole and bonded to the reacting atom, and no other metal atom has moved by over 1.6 Å, were counted. Those counts include a deeper search, from new starts and with more moves of anions, for the starting surface, the surface with 1 N₂H₄ on its Hf atom and the surface without its Hf atom and 4 F. The prepared surface stays the start unless DFT puts another form over 0.1 eV lower. A further search began from a form of the state before that DFT had relaxed. More starts were then made from these states' forms and their relatives' (with other ligands, or more or fewer, on this slab or a like one), and most were first relaxed and ranked with a second learned potential. Such a start led DFT to the given form of [the starting surface], [the surface with 1 N₂H₄ on its Hf atom] and [the surface without its Hf atom and 4 F]. This record's counts and times leave out that ranking, and the starts that weren't kept. Molecules' shapes and spins were searched with the learned potential OrbMol-v2. DFT relaxed the lowest one or few of each, and its own lowest is given. A lower form may exist."}, "known_errors": ["This sort of step hasn't been checked against measurements on surfaces.", "A search with twice the effort and another seed led DFT to a form of one of the changed surfaces over 0.1 eV lower in 11 of 46 repeated cases (by up to 1.33 eV). Those repeats were made without any deeper search. On halides, slabs with 1.5 to 2.1 times the atoms changed 12 cases' energies by 0.076 eV on average (2.1% of their mean size), and by at most 0.22. VASP, on the same structures and where it found the same total moments, changed 26 cases' energies by 0.035 eV on average (1.3% of their mean size), and by at most 0.18. A finer k-mesh changed 24 cases' energies by 0.007 eV on average (0.2% of their mean size), and by at most 0.08.", "With two or more ligands on the atom, one search alone can miss a far lower form. ", "Molecules and crystals passed our check of the changes between like cases, against measured or tabulated enthalpies, which include the vibrations that these energies lack. r²SCAN+rVV10's mean errors, with their shares of the enthalpies' mean size, were 0.17 eV (5%) for 19 sublimations of halides, 0.10 eV (9%) for 13 gaseous dimers and adducts, 0.31 eV (33%) for 9 gas reactions that each exchange two to four F for Cl (half of it from InF₃ alone) and 0.33 eV (35%) for 4 reactions that form gaseous acetylacetonates. In the first two groups its values mostly lie above the enthalpies. On r²SCAN+rVV10's structures the four shares were 4, 8, 50 and 52% in HSE06-D3(BJ); 11, 10, 39 and 46% in rev-vdW-DF2; 43, 42, 41 and 53% in RPBE; 4, 5, 35 and 24% in ωB97M-V.", "Energies are electronic ones, extrapolated to no smearing, with no zero-point, thermal or entropy terms and no spin–orbit coupling. They hold for this slab and coverage, and the slab's size wasn't varied for this case.", "These are differences between minima. No barrier was calculated, nor any decomposition of the ligands, and each gas is the one written molecule, though some would condense or form larger ones."], "doubts": ["Some of these results are doubtful; see the notes after them."], "values": [{"quantity": "energy to take up the last ligand", "definition": "[the starting surface] + N₂H₄ → [the surface with 1 N₂H₄ on its Hf atom]", "eV": {"r²SCAN+rVV10": -2.08, "HSE06-D3(BJ)": -1.71, "rev-vdW-DF2": -1.52, "RPBE": 0.19, "ωB97M-V": -2.05}, "agreement": "The 4 methods with dispersion agree on the sign, and span 0.56 eV, or 27% of r²SCAN+rVV10's value. RPBE, without dispersion, has the opposite sign to r²SCAN+rVV10."}, {"quantity": "energy for the atom to leave with its ligands", "definition": "[the surface with 1 N₂H₄ on its Hf atom] → [the surface without its Hf atom and 4 F] + HfF₄(N₂H₄)", "eV": {"r²SCAN+rVV10": 3.7, "HSE06-D3(BJ)": 3.26, "rev-vdW-DF2": 2.71, "RPBE": 0.16, "ωB97M-V": 3.8}, "agreement": "The 4 methods with dispersion agree on the sign, and span 1.09 eV, or 29% of r²SCAN+rVV10's value. RPBE, without dispersion, has the same sign as r²SCAN+rVV10."}, {"quantity": "energy for the atom to leave as its plain halide", "definition": "[the starting surface] → [the surface without its Hf atom and 4 F] + HfF₄", "eV": {"r²SCAN+rVV10": 2.78, "HSE06-D3(BJ)": 2.59, "rev-vdW-DF2": 2.19, "RPBE": 1.03, "ωB97M-V": 2.87}, "agreement": "The 4 methods with dispersion agree on the sign, and span 0.68 eV, or 24% of r²SCAN+rVV10's value. RPBE, without dispersion, has the same sign as r²SCAN+rVV10."}, {"quantity": "energy of the whole removal from this site", "definition": "[the starting surface] + N₂H₄ → [the surface without its Hf atom and 4 F] + HfF₄(N₂H₄)", "eV": {"r²SCAN+rVV10": 1.61, "HSE06-D3(BJ)": 1.55, "rev-vdW-DF2": 1.19, "RPBE": 0.35, "ωB97M-V": 1.76}, "agreement": "The 4 methods with dispersion agree on the sign, and span 0.57 eV, or 35% of r²SCAN+rVV10's value. RPBE, without dispersion, has the same sign as r²SCAN+rVV10."}], "notes": ["With 1 N₂H₄, 1 of the surface's own O has changed site. That state's energy includes this, on which the methods can differ much.", "With 1 N₂H₄, the Hf atom has moved 6.4 Å from its place in the rebuilt surface."], "states": {"about": "All of these are r²SCAN+rVV10's, unless a key names another method. An atom's number is its place in the cell, and a bonded neighbour is any atom within about 1.3 times the sum of the covalent radii. A slab's gap and edges are those of the whole thin slab at its k-points, surface states and underside included, so they aren't the material's own. Where a molecule has no bound empty level, its LUMO is a state of its box. The dipole is the whole cell's, and is positive where its positive end is on top. Numbers differ from state to state. Positions are those of the reacting atom, its ligands and their bonded neighbours, or of the atoms around a vacancy, with the vacuum along +z.", "each": [{"state": "the starting surface", "formula": "Hf₃₆O₄₈F₄₈", "other_starts_relaxed_by_dft_lie_higher_by_eV": [0.22, 0.35, 0.62, 0.67, 0.68, 0.76, 0.77, 0.9, 1.19], "bonded_neighbours_Å": {"Hf112": "F127 1.88, F131 1.89, F95 1.89, F125 2.19, F130 2.20, F128 2.22"}, "bonds_that_tie_it_to_the_surface_Å": {"Hf112": [2.19, 2.2, 2.22]}, "bader_charges_e": {"Hf112": 2.85}, "gap_eV": {"r²SCAN+rVV10": 5.09, "HSE06-D3(BJ)": 6.27}, "band_edges_from_the_vacuum_eV": {"r²SCAN+rVV10": {"highest_filled": -9.91, "lowest_empty": -4.83}, "HSE06-D3(BJ)": {"highest_filled": -10.78, "lowest_empty": -4.51}}, "dipole_e_Å": -0.24, "positions_Å": "F95 0.26 -3.77 18.75; Hf112 -0.50 -2.18 18.07; F125 -1.22 -0.74 16.59; F127 -1.98 -1.86 19.19; F128 0.85 -2.43 16.33; F130 -1.84 -3.41 16.84; F131 0.70 -0.86 18.68"}, {"state": "the surface with 1 N₂H₄ on its Hf atom", "formula": "Hf₃₆N₂H₄O₄₈F₄₈", "other_starts_relaxed_by_dft_lie_higher_by_eV": [0.63, 0.69, 0.9, 1.13, 1.52, 1.74, 1.81, 1.82, 1.82], "bonded_neighbours_Å": {"Hf112": "F100 1.90, F132 2.04, F124 2.08, F122 2.09, F127 2.10, N134 2.30, N133 2.31, O109 2.52"}, "bonds_that_tie_it_to_the_surface_Å": {"Hf112": [2.04, 2.08, 2.09, 2.1, 2.52]}, "ligands'_bonds_to_metal_atoms_Å": ["N₂H₄: N133–Hf112 2.31, N134–Hf112 2.30"], "rise_from_its_starting_place_Å": -0.74, "bader_charges_e": {"Hf112": 2.8, "N133": -0.78, "sum over the ligands": 0.24}, "gap_eV": {"r²SCAN+rVV10": 5.1, "HSE06-D3(BJ)": 6.29}, "band_edges_from_the_vacuum_eV": {"r²SCAN+rVV10": {"highest_filled": -7.9, "lowest_empty": -2.8}, "HSE06-D3(BJ)": {"highest_filled": -8.78, "lowest_empty": -2.49}}, "dipole_e_Å": 1.2, "positions_Å": "F100 -5.97 2.16 19.11; O109 -6.20 1.41 14.90; Hf112 -5.57 1.60 17.34; F122 -4.28 2.92 16.35; F124 -6.85 3.13 16.71; F127 -4.21 0.55 16.12; F132 -7.13 0.31 17.03; N133 -3.67 0.99 18.50; N134 -4.62 -0.11 18.54; H135 -3.45 1.31 19.44; H136 -2.83 0.71 17.99; H137 -4.90 -0.32 19.49; H138 -4.23 -0.94 18.09"}, {"state": "N₂H₄", "formula": "N₂H₄", "other_starts_relaxed_by_dft_lie_higher_by_eV": [0.12], "bader_charges_e": {"N1": -0.69}}, {"state": "the surface without its Hf atom and 4 F", "formula": "Hf₃₅O₄₈F₄₄", "other_starts_relaxed_by_dft_lie_higher_by_eV": [0.29, 0.32, 0.35, 0.35, 0.69, 0.93, 1.0, 1.0, 1.02, 1.18], "bonded_neighbours_Å": {"F124": "Hf105 1.89", "F126": "Hf111 1.89", "F121": "Hf103 1.89", "Hf105": "F124 1.89, F100 2.22, O93 2.11, O110 2.14, O88 2.18, O86 2.21, O80 2.23", "F123": "Hf106 1.90", "Hf112": "F127 1.87, F116 2.10, F99 2.22, F113 2.43, O85 2.05, O110 2.12, O88 2.14", "Hf106": "F123 1.90, F119 2.18, O89 2.10, O108 2.12, O85 2.14, O91 2.23, O79 2.27"}, "gap_eV": {"r²SCAN+rVV10": 5.04, "HSE06-D3(BJ)": 6.23}, "dipole_e_Å": -0.01, "positions_Å": "Hf105 -3.50 9.35 14.50; Hf106 2.61 13.06 14.53; Hf112 -0.61 10.79 15.18; F121 -6.46 10.78 16.63; F123 2.82 12.85 16.41; F124 -3.72 9.42 16.38; F126 -7.11 7.24 16.94"}, {"state": "HfF₄(N₂H₄)", "formula": "HfN₂H₄F₄", "bonded_neighbours_Å": {"Hf1": "F4 1.91, F2 1.91, F5 1.91, F3 1.91, N6 2.38"}, "bader_charges_e": {"Hf1": 2.78, "F2": -0.72, "F3": -0.72, "F4": -0.72, "F5": -0.72, "N6": -0.78}, "homo_lumo_gap_eV": {"r²SCAN+rVV10": 5.99, "HSE06-D3(BJ)": 6.63}, "positions_Å": "Hf1 7.59 7.39 8.16; F2 6.32 6.19 8.92; F3 8.68 6.18 7.16; F4 6.43 8.54 7.17; F5 8.39 8.10 9.75; N6 9.21 8.88 7.24; N7 10.58 8.55 7.64; H8 9.07 9.85 7.51; H9 9.22 8.89 6.23; H10 10.70 7.57 7.37; H11 10.55 8.53 8.66"}, {"state": "HfF₄", "formula": "HfF₄", "bonded_neighbours_Å": {"Hf1": "F5 1.89, F2 1.89, F4 1.89, F3 1.89"}, "bader_charges_e": {"Hf1": 2.78, "F5": -0.69}}]}, "notes_on_the_results": {"doubts": ["In the surface with 1 N₂H₄ on its Hf atom, 4 atoms that lay over 6 Å from the site have moved by over 0.9 Å, so its energy includes a wider rearrangement, and may depend on the cell."]}, "run_times": ["r²SCAN+rVV10 relaxation in our DFT code, with the learned potential PET-MAD choosing the steps, 36 runs (127 to 138 atoms): 49 to 262 s each on 16 vCPUs (AMD EPYC, AMD EPYC 9755, Intel Xeon).", "r²SCAN+rVV10 single point in our DFT code, with a search for lower electronic states, 36 runs (127 to 138 atoms): 107 to 514 s each on 16 vCPUs (AMD EPYC, AMD EPYC 9755, Intel Xeon, Intel Xeon 6975P-C).", "search for low forms with the learned potential PET-MAD and D3(BJ), 9 runs (127 to 138 atoms): 984 to 7,821 s each on 16 vCPUs (AMD EPYC, Intel Xeon).", "search for low forms with the learned potential PET-MAD and D3(BJ), 2 runs (132 atoms): 2,645 to 3,143 s each on 32 vCPUs (AMD EPYC).", "rev-vdW-DF2 single point in our DFT code, with a search for lower electronic states, 4 runs (127 to 138 atoms): 71 to 168 s each on 16 vCPUs (AMD EPYC, AMD EPYC 9755).", "RPBE single point in our DFT code, with a search for lower electronic states, 4 runs (127 to 138 atoms): 51 to 210 s each on 16 vCPUs (AMD EPYC, AMD EPYC 9755).", "HSE06-D3(BJ) single point in our DFT code, with a search for lower electronic states, 4 runs (127 to 138 atoms): 23 to 25 s each on one H100.", "ωB97M-V single point in our DFT code, with a search for lower electronic states, 4 runs (127 to 138 atoms): 56 to 73 s each on one H100.", "search for a molecule's low forms with the learned potential OrbMol-v2, 3 runs (5 to 11 atoms): 16 to 26 s each on 8 vCPUs (AMD EPYC, Intel Xeon).", "r²SCAN+rVV10 relaxation of a molecule in our DFT code, with the learned potential OrbMol-v2 choosing the steps, 4 runs (5 to 11 atoms): 21 to 35 s each on 16 vCPUs (AMD EPYC, Intel Xeon).", "r²SCAN+rVV10 single point of a molecule in our DFT code, with a search for lower electronic states, 4 runs (5 to 11 atoms): 27 to 87 s each on 8 vCPUs (AMD EPYC, AMD EPYC 9755).", "rev-vdW-DF2 single point of a molecule in our DFT code, with a search for lower electronic states, 3 runs (5 to 11 atoms): 22 to 45 s each on 8 vCPUs (AMD EPYC, AMD EPYC 9755).", "RPBE single point of a molecule in our DFT code, with a search for lower electronic states, 3 runs (5 to 11 atoms): 11 to 50 s each on 8 vCPUs (AMD EPYC, Intel Xeon).", "HSE06-D3(BJ) single point of a molecule in our DFT code, with a search for lower electronic states (6 atoms): 21 s on 8 vCPUs (AMD EPYC).", "ωB97M-V single point of a molecule in our DFT code, with a search for lower electronic states (6 atoms): 74 s on 8 vCPUs (AMD EPYC).", "HSE06-D3(BJ) single point of a molecule in our DFT code, with a search for lower electronic states (11 atoms): 10 s on one H100.", "ωB97M-V single point of a molecule in our DFT code, with a search for lower electronic states, 2 runs (5 to 11 atoms): 17 to 22 s each on one H100.", "HSE06-D3(BJ) single point of a molecule in our DFT code, with a search for lower electronic states (5 atoms): 11 s on one H200."]}